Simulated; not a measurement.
{"formula": "Ca3Cu3(PO4)4", "space_group": "P2_1/c", "property": "band gap and magnetic moments under pressure", "method": {"name": "r²SCAN, from cells of slightly less and more volume with the shape and atoms relaxed, at 0 K", "program": "dft", "known_error": "In our tests of r²SCAN on nine mostly stiff crystals without moments, the gap's dE/d ln V was on average 1.0 eV from the measured one and its dE/dP 7 meV per GPa, though a soft crystal's error per GPa can be many times that, and those tests say nothing of a magnet's slopes."}, "notes": ["The remaining notes are on the crystal's structure and ground state.", "r²SCAN can choose the wrong magnetic order, or give one to a crystal that really has none."], "caution": "Some of these results are doubtful; see the notes after them.", "values": {"gap_slope_with_pressure_meV_per_GPa": 3.8, "gap_slope_with_log_volume_eV": -0.28, "least_direct_gap_slope_with_log_volume_eV": -0.24, "log_moment_slope_with_log_volume": 0.07, "hydrostatic_bulk_modulus_GPa": 73.4}, "structure": {"cell": {"a": 8.914, "b": 4.893, "c": 16.543, "beta": 118.17}, "sites": [["Ca", "2a", 0, 0, 0], ["Ca", "4e", 0.3039, 0.0366, 0.2653], ["Cu", "2d", 0.5, 0, 0.5], ["Cu", "4e", 0.2049, 0.5288, 0.3803], ["P", "4e", 0.0359, 0.5167, 0.16], ["P", "4e", 0.4375, 0.51, 0.5938], ["O", "4e", 0.0327, 0.6717, 0.6433], ["O", "4e", 0.0925, 0.1435, 0.601], ["O", "4e", 0.1399, 0.5728, 0.8518], ["O", "4e", 0.1767, 0.0364, 0.7608], ["O", "4e", 0.2641, 0.5569, 0.5089], ["O", "4e", 0.4276, 0.1911, 0.9183], ["O", "4e", 0.4364, 0.599, 0.6808], ["O", "4e", 0.5025, 0.7098, 0.8998]], "relaxed_in": "r²SCAN", "starting_structure": "a measured one from the Crystallography Open Database"}, "ground_state": {"method": "r²SCAN", "program": "dft", "energy_above_hull_meV_per_atom": 0, "band_gap_eV": 1.39, "magnetic_order": "ferrimagnetic", "kind_of_order_is_decided_in_this_method": false}, "notes_on_the_results": {"notes": ["With 2% less and more volume (steps of 0.02 in ln V), and the shape and atoms relaxed, in the same magnetic order, the pressure changes by +1.53 and −1.41 GPa, which is a bulk modulus of 73.4 GPa. Each 1% of volume changes a by 0.38%, b by 0.46% and c by 0.24%, and the angles too.", "The r²SCAN gap changes by +7 meV when squeezed and by −4 meV when stretched, so dE/d ln V is −0.28 eV and dE/dP is 3.8 meV per GPa.", "The least direct gap changes by +6 meV when squeezed and by −3 meV when stretched, so its dE/d ln V is −0.24 eV and its dE/dP is 3.3 meV per GPa. The two sides differ, so that slope is rough.", "The integral of the spin density's size, which is 0.12 μB per atom, changes by −0.14% when squeezed and by +0.13% when stretched, so d ln m/d ln V is 0.07. The net moment doesn't change.", "A slope of under 1 eV in the volume is within the method's error, so even its sign is unsure.", "The remaining notes are on the crystal's structure and ground state.", "The magnetic order is undecided, since the lowest states are too close to rank with confidence.", "Without a U, the gap in r²SCAN of a compound with moments on an open d shell can be several times too narrow."]}, "run_times": {"this_property": ["r²SCAN relaxation in a fixed cell, 9 runs (52 atoms, 60 k-points, spin-polarised): from 85 s (2 steps) to 4.0 min (6 steps) on 16 vCPUs (AMD EPYC), summing to 22 min.", "r²SCAN single point with band energies, 3 runs (52 atoms, 60 k-points, bands at 45 k-points, spin-polarised): 92 s to 2.1 min each on 16 vCPUs (AMD EPYC), summing to 5.3 min.", "Together these used 7.4 vCPU-hours."]}}